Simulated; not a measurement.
{"formula": "BaZr(AsO4)2", "space_group": "C2/m", "property": "large polarons", "method": {"name": "r²SCAN, by Fröhlich's model and Feynman's solution of it, from the band masses, the Born charges and the vibrations at Γ", "program": "dft", "known_error": "In our tests on six simple semiconductors and halides, the electrons' coupling lay within 20% of the value that follows from measurements in five (listed by Devreese, arXiv:cond-mat/0004497) and was half of it in CuCl (whose measured phonon we took from memory), and holes, edges of d or f bands and compounds of Pb, Bi or Po weren't tested."}, "notes": ["Spin–orbit coupling is left out. Where an edge is made of the levels of As, other than s levels, it can change that carrier's mass severalfold, and the other values change with the mass.", "Masses are in electron masses, at the polar phonons' energy from each band edge, and α is the Fröhlich coupling. The model leaves out short-range forces, which can trap a carrier whatever its α.", "Here k is in the reciprocal vectors of the cell that is given.", "The remaining notes are on the crystal's structure and ground state.", "The gap in r²SCAN is typically 20 to 30% too narrow, by our tests."], "caution": "Some of these results are doubtful; see the notes after them.", "values": {"electron_frohlich_coupling": null, "electron_polaron_binding_meV": null, "electron_polaron_mass_m_e": null, "hole_frohlich_coupling": null, "hole_polaron_binding_meV": null, "hole_polaron_mass_m_e": null, "mean_longitudinal_polar_phonon_meV": null}, "structure": {"cell": {"a": 8.633, "b": 5.59, "c": 7.992, "beta": 93.53}, "sites": [["Ba", "2a", 0, 0, 0], ["Zr", "2c", 0, 0, 0.5], ["As", "4i", 0.3689, 0, 0.7183], ["O", "4i", 0.233, 0, 0.5587], ["O", "4i", 0.3069, 0, 0.9104], ["O", "8j", 0.0199, 0.2527, 0.3067]], "relaxed_in": "r²SCAN", "starting_structure": "a calculated one from the Materials Project"}, "ground_state": {"method": "r²SCAN", "program": "dft", "energy_above_hull_meV_per_atom": 0, "magnetic_order": "none"}, "notes_on_the_results": {"notes": ["A polar vibration is so soft that the coupling depends on small errors in the forces. The lowest polar one lies at 20 cm⁻¹, and its kinetic energy is 52% Ba and 38% O. Adding (2.5 meV)² to the square of each vibration's energy changes the coupling by more than our limit of 8%.", "ε∞ is 3.09 and ε₀ is too large to be sure of, and 1/ε∞ − 1/ε₀, as a mean over directions, is 0.275. The longitudinal polar modes that screen most lie between 5 and 116 meV. One mean stands for them only roughly. Of all this, only ε∞ counts as a value.", "Electrons, at the zone-boundary point k = (1, 0, −0.5): the conductivity mass is 1.2, and α uses ⟨√m⟩² = 1.6. Summed over the polar modes, α is 7.84, and with a mean phonon of 35 meV the length √(ħ/2mω) is 8.1 Å. The polaron is bound by 331 meV, and its mass is 270. With the band's anisotropy, the coupling is taken to add to the polaron's mass as α = 11.54 would in a round band. By direction and band, the masses run from about 0.61 to 31 or more, so one mass stands for them only roughly. The polaron's binding and mass are unsure, since so strongly coupled a carrier may well trap itself and hop, which a large polaron's model doesn't describe. None of these numbers for the electrons counts as a value, since they rest on that soft vibration, and since in r²SCAN another valley at the zone-boundary point k = (1, 0, 0), or a flat stretch of the band, lies within 0.05 eV of their edge, and the model leaves that out.", "Holes, at the zone-boundary point k = (1, 0, 0): the conductivity mass is 3.8, and α uses ⟨√m⟩² = 4.5. Summed over the polar modes, α is 13.25, and with a mean phonon of 35 meV the length √(ħ/2mω) is 4.9 Å. The polaron is bound by 758 meV, and its mass is 4400. With the band's anisotropy, the coupling is taken to add to the polaron's mass as α = 16.31 would in a round band. By direction and band, the masses run from about 2.5 to 22 or more, so one mass stands for them only roughly. The polaron's binding and mass are unsure, since so strongly coupled a carrier may well trap itself and hop, which a large polaron's model doesn't describe. None of these numbers for the holes counts as a value, since they rest on that soft vibration.", "The lowest vibration at Γ, at 20 cm⁻¹, is too near zero to tell whether the crystal would distort."]}, "run_times": {"this_property": ["r²SCAN DFPT Γ-point phonons, permittivity and Born charges with their ground state (12 atoms, 48 k-points, further k-points of its own for the field's response): 21 s on 16 vCPUs (AMD EPYC).", "r²SCAN single point with band energies, 2 runs (12 atoms, 48 k-points, bands at 105 k-points): 7 to 9 s each on 16 vCPUs (AMD EPYC).", "r²SCAN single point with band energies, 4 runs (12 atoms, 48 k-points): from 8 s (bands at 5 k-points) to 12 s (bands at 20 k-points) on 4 vCPUs (AMD EPYC), summing to 39 s.", "Together these used 12 vCPU-minutes."]}}